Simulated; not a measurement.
{"formula": "Pt3CuAg2", "space_group": "P-3m1", "property": "electric field gradients and quadrupole couplings", "method": {"name": "r²SCAN", "program": "dft", "known_error": "In our tests on 74 crystals, 83 quadrupole couplings of various elements lay typically 10% from the measured ones, and within 25% four times in five, though small ones can be far off."}, "notes": ["Spin–orbit coupling is left out, which can move the gradients at and beside Pt. In our tests it moved some heavy elements' by next to nothing, and Bi's in Bi₂Se₃ by over half."], "caution": "Some of these results are doubtful; see the notes after them.", "structure": {"cell": {"a": 2.773, "c": 13.713}, "sites": [["Pt", "1a", 0, 0, 0], ["Pt", "2d", "1/3", "2/3", 0.3488], ["Cu", "1b", 0, 0, 0.5], ["Ag", "2d", "1/3", "2/3", 0.8259]], "relaxed_in": "r²SCAN", "starting_structure": "a calculated one from the Open Quantum Materials Database"}, "values": {"sites": null}, "ground_state": {"method": "r²SCAN", "program": "dft", "energy_above_hull_meV_per_atom": 4, "magnetic_order": "none"}, "notes_on_the_results": {"notes": ["The gradients are for atoms at rest. Vzz is the tensor's principal value of largest size, in 10²¹ V/m², and η its asymmetry. A site's number counts its element's sites in the structure's order. None is given as a value, since a gradient at Pt didn't settle.", "The gradient at Pt1 didn't settle, since its Vzz of about +1.91 changes by 0.69 on a coarser mesh of k-points.", "At Pt2, Vzz = +2.23 along c and η = 0. A coarser mesh of k-points changes it by 7%.", "By Löwdin's projections, Pt2's d orbitals hold 9.09 electrons, and dxy + dx²−y² − (dxz + dyz)/2 − dz² is −0.25, with z along the axis of Vzz. These counts move charge from anions to cations, so they compare only between sites with like neighbours, and to about 0.03 electron. A positive imbalance makes Vzz more positive, but uneven p orbitals, which aren't counted, often outweigh it.", "Vzz at other sites: Cu −2.78, Ag −4.99.", "At another element's site that isn't called unsure, a coarser mesh of k-points may change the gradient by up to a quarter, or by 0.04 × 10²¹ V/m² where it is small."]}, "run_times": {"this_property": ["r²SCAN single point with electric field gradients (6 atoms, 4,500 k-points, 800 eV cutoff): 25 s on 16 vCPUs (AMD EPYC).", "r²SCAN single point with electric field gradients (6 atoms, 2,304 k-points, 800 eV cutoff): 50 s on 4 vCPUs (AMD EPYC).", "r²SCAN single point (6 atoms, 972 k-points): 16 s on 4 vCPUs (AMD EPYC).", "Together these used 11 vCPU-minutes."]}}